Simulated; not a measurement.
{"formula": "Ba2CaSnSe4", "space_group": "P2/m", "property": "band gap under pressure", "method": {"name": "r²SCAN+rVV10, from cells of slightly less and more volume with the shape and atoms relaxed, at 0 K", "program": "dft", "known_error": "In our tests of r²SCAN on nine mostly stiff crystals without moments, the gap's dE/d ln V was on average 1.0 eV from the measured one and its dE/dP 7 meV per GPa, though a soft crystal's error per GPa can be many times that."}, "notes": ["The slopes leave out spin–orbit coupling, which can change them.", "The remaining notes are on the crystal's structure and ground state.", "The gap in r²SCAN+rVV10 is typically 20 to 30% too narrow, by our tests."], "values": {"gap_slope_with_pressure_meV_per_GPa": -108, "gap_slope_with_log_volume_eV": 5.03, "least_direct_gap_slope_with_log_volume_eV": 1.05, "hydrostatic_bulk_modulus_GPa": 46.5}, "structure": {"cell": {"a": 7.681, "b": 4.445, "c": 7.739, "beta": 109.38}, "sites": [["Ba", "1a", 0, 0, 0], ["Ba", "1f", 0, 0.5, 0.5], ["Ca", "1e", 0.5, 0.5, 0], ["Sn", "1g", 0.5, 0, 0.5], ["Se", "2m", 0.2748, 0, 0.7617], ["Se", "2n", 0.2724, 0.5, 0.2532]], "relaxed_in": "r²SCAN+rVV10", "starting_structure": "a calculated one from the Alexandria database"}, "ground_state": {"method": "r²SCAN+rVV10", "program": "dft", "energy_above_hull_meV_per_atom": 75, "band_gap_eV": 1.71, "band_gap_with_spin_orbit_eV": 1.71, "magnetic_order": "none"}, "notes_on_the_results": {"notes": ["With 2% less and more volume (steps of 0.02 in ln V), and the shape and atoms relaxed, the pressure changes by +0.97 and −0.89 GPa, which is a bulk modulus of 46.5 GPa. Each 1% of volume changes a by 0.32%, b by 0.36% and c by 0.32%, and the angles too.", "The r²SCAN+rVV10 gap changes by −104 meV when squeezed and by +98 meV when stretched, so dE/d ln V is 5.03 eV and dE/dP is −108.2 meV per GPa.", "The least direct gap changes by −23 meV when squeezed and by +19 meV when stretched, so its dE/d ln V is 1.05 eV and its dE/dP is −22.6 meV per GPa."]}, "run_times": {"this_property": ["r²SCAN+rVV10 relaxation in a fixed cell, 7 runs (8 atoms, 144 k-points): from 7 s (1 step) to 13 s (3 steps) on 16 vCPUs (AMD EPYC), summing to 77 s.", "r²SCAN+rVV10 single point with band energies, 3 runs (8 atoms, 36 k-points, bands at 47 k-points): 16 to 18 s each on 4 vCPUs (AMD EPYC), summing to 52 s.", "Together these used 24 vCPU-minutes."]}}